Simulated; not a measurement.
{"formula": "Rb2CoSe2", "space_group": "Ibam", "property": "effective masses", "method": {"name": "r²SCAN+rVV10 without spin–orbit coupling or phonons, as the bare bands' conductivity masses, averaged over each edge's carriers at 300 K", "program": "The DFT code and BoltzTraP2 26.3.1", "known_error": "We have no test on magnets or on bands as narrow as its electrons' and holes', whose masses depend strongly on the functional, and whose real carriers often hop as small polarons."}, "notes": ["A carrier's mass is the harmonic mean over directions.", "The distance to the next band is the least at one k-point, among the states within 0.1 eV of the edge.", "The moments are held in their order, which a real crystal may have lost at 300 K. Another order, even of nearly the same energy, can halve or double a heavy mass.", "Values are capped at 50 mₑ. A heavier mass is only rough, and the interpolation's noise can make it far too light.", "Coordinates of k are in the reciprocal axes of the conventional cell.", "The remaining notes are on the crystal's structure and ground state.", "Without a U, the gap in r²SCAN+rVV10 of a compound with moments on an open d shell can be several times too narrow.", "r²SCAN+rVV10 can choose the wrong magnetic order, or give one to a crystal that really has none."], "caution": "Some of these results are doubtful; see the notes after them.", "values": {"electron_mass_mₑ": 11, "electron_masses_by_direction_mₑ": {"along c": 4.1, "along a": "over 50", "along b": "over 50"}, "electron_density_of_states_mass_mₑ": 15, "effective_density_of_conduction_states_at_300_K_per_cm3": 1.5e+21, "conduction_bottom_at": "zone-boundary point k = (0.5, 0, 0.5)", "distance_to_the_next_conduction_band_of_its_spin_eV": 0.05, "hole_mass_mₑ": 3.6, "hole_masses_by_direction_mₑ": {"along c": 1.2, "along a": "over 50", "along b": "over 50"}, "hole_density_of_states_mass_mₑ": 10, "effective_density_of_valence_states_at_300_K_per_cm3": 8.4e+20, "valence_top_at": "zone-boundary point k = (0.5, 0, 0.5)", "distance_to_the_next_valence_band_of_its_spin_eV": 0.01}, "structure": {"cell": {"a": 7.102, "b": 13.575, "c": 6.419}, "sites": [["Rb", "8j", 0.166, 0.3538, 0], ["Co", "4a", 0, 0, 0.25], ["Se", "8j", 0.1782, 0.099, 0]], "relaxed_in": "r²SCAN+rVV10", "starting_structure": "a calculated one from the Materials Project"}, "ground_state": {"method": "r²SCAN+rVV10", "program": "dft", "energy_above_hull_meV_per_atom": 0, "magnetic_order": "antiferromagnetic"}, "notes_on_the_results": {"notes": ["Electrons, whose edge lies at the zone-boundary point k = (0.5, 0, 0.5): 4.08 mₑ along c, 54 along a and 120 along b, with a harmonic mean of 11.0. Their density-of-states mass, with all bands and valleys, is 15.1 mₑ. At the edge's own wavevector, the next band of its spin lies 0.11 eV higher. Among the states within 0.1 eV of the edge, that vertical distance falls to about 0.05 eV.", "Holes, whose edge lies at the zone-boundary point k = (0.5, 0, 0.5): 1.23 mₑ along c, 150 along a and over 200 along b, with a harmonic mean of 3.65. Their density-of-states mass, with all bands and valleys, is 10.4 mₑ. At the edge's own wavevector, the next band of its spin lies 0.09 eV lower. Among the states within 0.1 eV of the edge, that vertical distance falls to about 0.01 eV.", "HSE06 puts the conduction bottom at Γ, so the electrons' masses may differ from these.", "HSE06 puts the valence top at zone-boundary point k = (0, 0.5, 0.5), so the holes' masses may differ from these.", "The gap of these bands, 1.59 eV, is well under HSE06's, 3.32, but HSE06 can overstate the gaps of such compounds, so either may be the nearer."]}, "run_times": {"this_property": ["r²SCAN+rVV10 single point with band energies, 6 runs (10 atoms, 128 k-points, spin-polarised): from 14 s (bands at 2 k-points) to 72 s (bands at 320 k-points) on 16 vCPUs (AMD EPYC), summing to 4.8 min.", "BoltzTraP2, band interpolation and Boltzmann transport (10 atoms, 12 bands, 514 irreducible k-points): 7 s on 4 vCPUs (Intel Xeon).", "Together these used 77 vCPU-minutes."]}}